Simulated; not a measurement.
{"formula": "LiEuBr4", "space_group": "I4_1/a", "property": "plasma frequency and Fermi velocity", "method": {"name": "r²SCAN+rVV10", "program": "The DFT code and BoltzTraP2 26.3.1", "known_error": "In our tests on 28 metals, its plasma frequencies missed the measured ones by 13% in the median and were mostly too high, most of all in the magnets Fe and FeSn, at 1.7 and 2.6 times the measured."}, "notes": ["BoltzTraP2 interpolated the bands from 658 irreducible k-points. The sums over the Fermi surface are at 300 K, without spin–orbit coupling. The plasma frequency is Drude's, unscreened. All electrons are taken to have one mean free path λ, which isn't calculated. Correlations that make electrons heavier are left out.", "These are the figures of the magnetic order that is given, and can change much with that order.", "The remaining notes are on the crystal's structure and ground state.", "r²SCAN can make the volume of a compound of divalent Eu 5% too small. It also binds trivalent Eu too weakly, by about 0.6 eV for each Eu atom beyond its usual error, in our test against measurement."], "caution": "Some of these results are doubtful; see the notes after them.", "structure": {"origin_choice": 2, "cell": {"a": 6.918, "c": 13.931}, "sites": [["Li", "4a", 0, 0.25, 0.125], ["Eu", "4b", 0, 0.25, 0.625], ["Br", "16f", 0.1717, 0.024, 0.7916]], "relaxed_in": "r²SCAN+rVV10", "starting_structure": "a calculated one, made by putting other elements into a structure from the Materials Project or the Crystallography Open Database and relaxing it with the learned potential PET-OMat"}, "values": {"plasma_frequency_eV": 0.64, "rms_fermi_velocity_1e5_m_per_s": 0.89, "resistivity_times_mean_free_path_1e-16_ohm_m2": 121, "lowest_plasma_frequency_eV": 0.47, "highest_plasma_frequency_eV": 0.89, "resistivity_times_mean_free_path_along_best_axis_1e-16_ohm_m2": 72.4, "resistivity_times_mean_free_path_along_worst_axis_1e-16_ohm_m2": 180, "spin_polarisation_of_current_percent": 99}, "ground_state": {"method": "r²SCAN+rVV10", "program": "dft", "energy_above_hull_meV_per_atom": 32, "magnetic_order": "ferromagnetic"}, "notes_on_the_results": {"notes": ["The plasma frequency is 0.47 eV in the ab plane and 0.89 along c, with a root mean square of 0.64.", "The resistivity times λ is 180 × 10⁻¹⁶ Ω m² in the ab plane and 72.4 along c, with a harmonic mean of 121.", "The mean plasma frequency is 0.64 eV for the majority spin and 0.04 eV for the minority spin, which add in squares. In these sums the two spins have 0.55 and 0.00 states per eV and atom. With one relaxation time, the current's spin polarisation is 99%, in favour of the majority spin.", "r²SCAN+rVV10 puts europium's filled 4f states too high, so the real crystal may be a semiconductor, with no Fermi surface.", "The remaining notes are on the crystal's structure and ground state.", "Its Eu has a moment of about 6 μB, which marks it as trivalent, or nearly so. The real trivalent ion has no moment in its ground state, since its orbital moment, which is left out here, cancels its spin. r²SCAN+rVV10 also puts its one empty majority-spin 4f level at or just above the Fermi level, which closes any real gap or makes it far too narrow.", "r²SCAN puts europium's filled 4f states too high, which often closes a gap, and then makes its magnetic order unreliable. In that functional the crystal's electrons nearly fill whole bands, so the real one may well be a semiconductor.", "r²SCAN+rVV10 can choose the wrong magnetic order in a metal."]}, "run_times": {"this_property": ["r²SCAN+rVV10 single point with band energies, 8 runs (12 atoms, 245 k-points, spin-polarised): from 25 s (bands at 39 k-points) to 87 s (bands at 320 k-points) on 16 vCPUs (Intel Xeon), summing to 7.1 min.", "BoltzTraP2, band interpolation and Boltzmann transport, 4 runs (12 atoms): from 4 s (13 bands, 39 irreducible k-points) to 6 s (13 bands, 658 irreducible k-points) on 4 vCPUs (AMD EPYC), summing to 20 s.", "Together these used 1.9 vCPU-hours."]}}